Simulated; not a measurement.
{"formula": "SrMnCoP2", "space_group": "I-4m2", "property": "optical response and colour of a metal", "method": {"name": "r²SCAN", "program": "dft", "known_error": "In our tests on 21 metals, its reflectance near 633 nm missed the measured one by 4 percentage points in the median, but by 19 to 28 in copper, TiN and AuAl₂, and in an earlier test by 38 in VN."}, "notes": ["The spectrum is that of independent particles, without local fields or spin–orbit coupling. The free electrons' damping isn't calculated, but taken as 0.1 eV. The transitions between bands are smeared by 0.1 eV, and their lifetimes, which would smooth peaks and dips, are left out.", "A reflectance is a flat surface's at normal incidence, and the colour is that of its mirror reflection in daylight. They and ε are means over polarisations. The film is free-standing and has that mean ε, and the sunlight is AM1.5G. The sphere is far smaller than the wavelength, and a value for a range is a mean over photon energy.", "These are the figures of the magnetic order that is given, and can change much with that order. The plasma energy and colour can be far off if the moments are false.", "The lowest plasmon is taken as the first energy at which ε₁ rises through zero with an ε₂ under 2, or under 5 if that zero is sharp. The strongest peak of energy loss can lie far higher. Over 8 eV ε₁ often grazes zero, so the plasmon can be many eV wide, and another zero could have counted. Its energy hasn't been tested against measurement.", "The remaining notes are on the crystal's structure and ground state.", "r²SCAN puts the magnetic metals Cr, Fe and Co too low in energy beside many of their compounds, so one that has been made can seem unstable, most of all where that element is among its competing phases.", "r²SCAN can give a metal moments that are too large, or that the real one lacks, and can choose the wrong order."], "values": {"unscreened_plasma_energy_of_free_electrons_eV": 2.77, "least_unscreened_plasma_energy_over_polarisations_eV": 2.68, "polarisation_of_plasmon_and_onset": "none, as they are those of the mean ε", "lowest_plasmon_eV": 16.37, "interband_onset_eV": null, "reflectance_percent": {"450 nm": 33, "550 nm": 39, "633 nm": 40, "650 nm": 40}, "permittivity_at_633_nm": {"ε1": 3.8, "ε2": 11}, "interband_ε2": {"0.5 eV": 16, "0.75 eV": 16, "1 eV": 15, "1.25 eV": 16, "1.5 eV": 15, "2 eV": 11, "3 eV": 8.8, "5 eV": 7.0}, "colour_CIELAB": {"L*": 69, "a*": -2, "b*": 6, "C*": 7}, "sunlight_absorbed_by_an_opaque_piece_percent": 58, "daylight_through_a_10_nm_film_percent": 38, "width_of_hyperbolic_range_eV": 0.0, "absorption_of_a_small_sphere_in_water_um2_per_um3": {"400 to 700 nm": 18, "700 to 1350 nm": 6.9}, "mean_interband_ε2_from_800_to_2500_nm": 15}, "structure": {"cell": {"a": 3.832, "c": 12.074}, "sites": [["Sr", "2a", 0, 0, 0], ["Mn", "2c", 0, 0.5, 0.25], ["Co", "2d", 0, 0.5, 0.75], ["P", "4e", 0, 0, 0.3548]], "relaxed_in": "r²SCAN", "starting_structure": "a calculated one from the Open Quantum Materials Database"}, "ground_state": {"method": "r²SCAN", "program": "dft", "energy_above_hull_meV_per_atom": 62, "magnetic_order": "ferrimagnetic"}, "notes_on_the_results": {"notes": ["The free electrons' plasma energy is 2.77 eV (2.8 across c and 2.7 along c). The mean ε₁ first rises through zero at 0.60 eV, but with an ε₂ of 17 that is too damped to count as a plasmon. The lowest zero that is sharp, or has little loss, is the plasmon at 16.37 eV. By axis, the lowest plasmons are: none under 8 eV (a zero at 0.53 eV is too damped) across c and 7.47 eV (a zero at 1.00 eV is too damped) along c.", "Up to 8 eV, the mean ε₂ of the transitions between bands has local peaks of 19 at 0.4 eV and 8.3 at 5.4 eV. It is already over 1 at 0.3 eV, the lowest energy that is looked at, so no onset is given. A clear window, in which it stays under 1 just above the plasmon, is looked for only where the plasmon lies under 5 eV.", "At 633 nm, depending on the polarisation, it reflects 42% across c and 35% along c, a contrast of 7 points.", "The absorption of a small sphere of it in water has no strong, clear peak between 0.5 and 5 eV, but rises to 41 μm² per μm³ by 5 eV. The sphere's plasmon needs ε₁ near −3.5 and a small ε₂.", "From 6.42 eV to 7.47 eV, ε₁ is negative for one polarisation and positive for another, and that is the widest of several such stretches. But to count as hyperbolic it has to be larger in size than ε₂ in both, and no such range is 0.05 eV wide. Within that stretch it comes nearest at 7.17 eV, where ε is 1.0 + 4.1i across c and −1.1 + 4.6i along c."]}, "run_times": {"this_property": ["r²SCAN single point with independent-particle optics (5 atoms, 972 k-points, 42 empty bands, spin-polarised): 14 min on 4 vCPUs (AMD EPYC)."]}}